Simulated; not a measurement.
{"formula": "Zr3Ir2Si3", "space_group": "Cmcm", "property": "optical response and colour of a metal", "method": {"name": "r²SCAN", "program": "dft", "known_error": "In our tests on 21 metals, its reflectance near 633 nm missed the measured one by 4 percentage points in the median, but by 19 to 28 in copper, TiN and AuAl₂, and in an earlier test by 38 in VN."}, "notes": ["The spectrum is that of independent particles, without local fields or spin–orbit coupling. The free electrons' damping isn't calculated, but taken as 0.1 eV. The transitions between bands are smeared by 0.1 eV, and their lifetimes, which would smooth peaks and dips, are left out.", "A reflectance is a flat surface's at normal incidence, and the colour is that of its mirror reflection in daylight. They and ε are means over polarisations. The film is free-standing and has that mean ε, and the sunlight is AM1.5G. The sphere is far smaller than the wavelength, and a value for a range is a mean over photon energy.", "The lowest plasmon is taken as the first energy at which ε₁ rises through zero with an ε₂ under 2, or under 5 if that zero is sharp. The strongest peak of energy loss can lie far higher. Over 8 eV ε₁ often grazes zero, so the plasmon can be many eV wide, and another zero could have counted. Its energy hasn't been tested against measurement."], "structure": {"cell": {"a": 3.948, "b": 10.372, "c": 12.998}, "sites": [["Zr", "4c", 0, 0.1406, 0.25], ["Zr", "8f", 0, 0.4289, 0.1182], ["Ir", "8f", 0, 0.2784, 0.5827], ["Si", "4c", 0, 0.8404, 0.25], ["Si", "8f", 0, 0.1033, 0.042]], "relaxed_in": "r²SCAN", "starting_structure": "a guess, made by putting other elements into another crystal's structure, and relaxing or resizing it with learned potentials"}, "values": {"unscreened_plasma_energy_of_free_electrons_eV": 3.21, "least_unscreened_plasma_energy_over_polarisations_eV": 3.13, "polarisation_of_plasmon_and_onset": "none, as they are those of the mean ε", "lowest_plasmon_eV": 19.87, "interband_onset_eV": null, "reflectance_percent": {"450 nm": 47, "550 nm": 46, "633 nm": 47, "650 nm": 47}, "permittivity_at_633_nm": {"ε1": 8.0, "ε2": 18}, "interband_ε2": {"0.5 eV": 38, "0.75 eV": 22, "1 eV": 18, "1.25 eV": 18, "1.5 eV": 20, "2 eV": 18, "3 eV": 16, "5 eV": 11}, "colour_CIELAB": {"L*": 74, "a*": 1, "b*": -1, "C*": 1}, "sunlight_absorbed_by_an_opaque_piece_percent": 50, "daylight_through_a_10_nm_film_percent": 25, "width_of_hyperbolic_range_eV": 0.0, "absorption_of_a_small_sphere_in_water_um2_per_um3": {"400 to 700 nm": 11, "700 to 1350 nm": 5.3}, "mean_interband_ε2_from_800_to_2500_nm": 21}, "ground_state": {"method": "r²SCAN", "program": "dft", "energy_above_hull_meV_per_atom": 41, "magnetic_order": "none"}, "notes_on_the_results": {"notes": ["The free electrons' plasma energy is 3.21 eV (3.2 along a, 3.3 along b and 3.1 along c). The mean ε₁ first rises through zero at 0.86 eV, but with an ε₂ of 20 that is too damped to count as a plasmon. The lowest zero that is sharp, or has little loss, is the plasmon at 19.87 eV.", "The mean ε₂ of the transitions between bands is already over 1 at 0.3 eV, the lowest energy that is looked at, so no onset is given. A clear window, in which it stays under 1 just above the plasmon, is looked for only where the plasmon lies under 5 eV.", "At 633 nm, depending on the polarisation, it reflects 50% along a, 45% along b and 46% along c, a contrast of 5 points.", "The absorption of a small sphere of it in water has no strong, clear peak between 0.5 and 5 eV, but rises to 41 μm² per μm³ by 5 eV. The sphere's plasmon needs ε₁ near −3.5 and a small ε₂.", "From 4.85 eV to 6.23 eV, ε₁ is negative for one polarisation and positive for another, and that is the widest of several such stretches. But to count as hyperbolic it has to be larger in size than ε₂ in both, and no such range is 0.05 eV wide. Within that stretch it comes nearest at 5.60 eV, where ε is 1.3 + 10i along a, 1.5 + 8.9i along b and −0.86 + 10i along c."]}, "run_times": {"this_property": ["r²SCAN single point with independent-particle optics (16 atoms, 288 k-points, 144-point k-mesh for the optics, 214 bands, k·p interpolation between the k-points): 45 s on 16 vCPUs (AMD EPYC)."]}}